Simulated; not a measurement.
{"formula": "Co3Ge2", "space_group": "P-6m2", "property": "magnetic ground state among collinear orders", "method": {"name": "r²SCAN", "program": "dft", "known_error": "On metals of V to Ni other than oxides and halides in our tests, it told rightly whether a magnet has a net moment or is an antiferromagnet in 82 of 96, made strong magnets' net moments 14% too large on average, and gave moments to 13 of 22 that have no magnetic order. Its competing phases and elements may have used any of our builds. Put on one zero, their energies agreed within 0.13 meV per atom in nine of ten, but about one magnetic run in fifty ended in another state."}, "notes": ["The moments are spins alone, and a site's is that within a sphere whose radius is about 0.4 of its atom's shortest bond.", "A label such as Co1 counts that element's sites, in the structure's order.", "r²SCAN puts the magnetic metals Cr, Fe and Co too low in energy beside many of their compounds, so one that has been made can seem unstable, most of all where that element is among its competing phases.", "Plain r²SCAN's moments in the antiferromagnetic metals that we tested were about right where the measured ones are large, but 1 to 2 μB too high where those are about 2 μB or less. Plain r²SCAN also gives moments, small or large, to many metals that have no magnetic order."], "caution": "Some of these results are doubtful; see the notes after them.", "structure": {"cell": {"a": 3.919, "c": 4.819}, "sites": [["Co", "1a", 0, 0, 0], ["Co", "2h", "1/3", "2/3", 0.2594], ["Ge", "1b", 0, 0, 0.5], ["Ge", "1e", "2/3", "1/3", 0]], "relaxed_in": "r²SCAN", "starting_structure": "a calculated one from the Alexandria database"}, "values": {"magnetic_order": "antiferromagnetic", "kind_of_order_is_decided_in_this_method": true, "net_moment_μB_per_formula_unit": 0.0, "site_moments_μB": {"Co1": [0.06, -0.06], "Co2": [1.58, -1.58]}, "list_of_orders": [{"order": "the ground state's order (spins opposed in none of the Co2–Co2 pairs at 2.35 Å, none at 2.49 Å and 2/3 at 3.90 Å)", "energy_meV_per_magnetic_atom": -10.1}, {"order": "parallel spins", "energy_meV_per_magnetic_atom": 0}, {"order": "spins opposed in none of the Co2–Co2 pairs at 2.35 Å, all at 2.49 Å and none at 3.90 Å", "energy_meV_per_magnetic_atom": 65}, {"order": "spins opposed in all of the Co2–Co2 pairs at 2.35 Å, none at 2.49 Å and none at 3.90 Å", "energy_meV_per_magnetic_atom": 72}]}, "ground_state": {"method": "r²SCAN", "program": "dft", "energy_above_hull_meV_per_atom": 104}, "notes_on_the_results": {"notes": ["By their coarse meshes of k-points, the list's energies can be several meV off.", "Another structure of this formula, one from OQMD in space group R-3m, lies 45 meV per atom below the crystal.", "Spins are parallel out to 2.50 Å, and opposed in 2/3 of the Co2–Co2 pairs at 3.92 Å and in 2/3 at 4.55 Å. The spins form alternating (100) layers, 3.4 Å apart.", "This is the lowest state found from 12 collinear starts. The list's distances and energies, per magnetic atom, are from rougher runs with fewer k-points, on the structure relaxed from parallel spins. With the two compared states relaxed and with the full k-points, this state lies 14.0 meV per magnetic atom below parallel spins. The list leaves out further states, from +151 up. The atoms that count as magnetic here are 2/3 of the Co.", "By our own fit to the orders' energies, the couplings compete. So a non-collinear order, which this search leaves out, may be lower.", "In its magnetic order, a distortion strains the crystal by up to 0.4%, which is averaged out in the structure that is given."]}}